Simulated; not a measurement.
{"property": "how strain changes a hop's barrier", "host": "monoclinic ZrO2", "formula": "ZrO2", "defect": "an interstitial Ca", "symbol": "Ca_i", "method": "Plane-wave PAW DFT, in a supercell of 144 sites with one k-point away from Γ, Gaussian smearing of 0.01 eV and no symmetry, at 0 K and without vibrations, dispersion or spin–orbit coupling. The starts are the lowest form and the highest saddle of the lowest path for long-range travel that a search with elastic bands had found in r²SCAN, without strain and with an older build. r²SCAN relaxed the atoms to 0.005 eV/Å without strain, and to 0.01 at each strain of the series. The saddle, to twice those forces, came from a minimum-mode search that tested its curvature and order once but not its ends, and was mostly followed by relaxations across that mode and our own Newton steps along it. HSE06 and PBEsol each moved the atoms again, without strain. Each method has its own lattice and elastic constants, and its cutoff's middle is 570 eV in r²SCAN, 510 eV in HSE06 and 510 eV in PBEsol. Each relaxed cell was searched for lower electronic states. A strained one starts from the unstrained structure and magnetic order, so another form may come lower under strain. Dipoles come from the stress less the perfect supercell's, averaged over the defect's own symmetry. Charged formation energies have Kumagai and Oba's correction, with r²SCAN's static permittivity and its slope in the strain. Their dipoles take the band edge's own slope, in place of the program's estimated offset. A barrier is a plain difference of energies.", "known_error": "This kind missed its check against measurements. The main methods missed five measured migration volumes, all small, by 93% of their mean size on average. Only one was in a host with a gap, germanium, where r²SCAN has the right sign but over twice the size. No saddle's anisotropy was checked. A migration volume can depend on the supercell's size, mostly in oxides and Ge. In r²SCAN a larger supercell changed 13 of 77 migration volumes by over 10% and 0.5 Å³, with a median of 19% among those. Ten of them were among the 32 in oxides, and two among the five in Ge.", "definitions": "Strain and stress are positive in tension. The conventional cell's a lies along x and its b in the plane of x and y, and tensors are listed as xx, yy, zz, yz, xz and xy. The elastic dipole is minus the formation energy's slope in the strain, with the atoms' chemical potentials fixed. The relaxation volume is that energy's slope in the pressure, where 1 Å³ is 6.24 meV/GPa. It's the crystal's change of volume at a fixed number of sites. An atom's listed neighbours are only its nearest, and may leave out bonds that are over about a tenth longer. A charged defect's values depend on where its electrons go, and have the Fermi level tied to the valence band's top unless they name the conduction band. Where a strain splits either edge, dipoles and slopes take its mean. The barrier is the saddle's energy over the lowest form's, which needn't lie beside it, and leaves out the defect's formation. The migration dipole is the saddle's less the mean over the lowest form's orientations, and a positive migration volume means that pressure raises the barrier. Under biaxial strain the crystal is a film on the named plane with a free face, and under uniaxial stress a bar along the named direction with free sides, both by linear elasticity.", "notes": ["Another saddle on the path lay within 0.15 eV of this one, and could become the highest under strain.", "This charge needn't be the stable one at a given Fermi level.", "Without strain, one such path runs only within one plane, or any equivalent one, and the search found none as low that spreads further."], "host_crystal": {"space_group": "P2_1/c", "a_b_c_Å": {"r²SCAN": [5.153, 5.225, 5.33], "HSE06": [5.15, 5.197, 5.323], "PBEsol": [5.128, 5.211, 5.296]}, "β_in_r²SCAN_degrees": 99.4, "volume_per_atom_Å3": {"r²SCAN": 11.8, "HSE06": 11.71, "PBEsol": 11.63}, "bulk_modulus_GPa": {"r²SCAN": 176, "HSE06": 203, "PBEsol": 170}, "elastic_constants_in_r²SCAN_GPa": {"C11": 320, "C12": 175, "C13": 88, "C15": 48, "C22": 399, "C23": 166, "C25": -6, "C33": 248, "C35": 9, "C44": 86, "C46": -10, "C55": 89, "C66": 130}, "band_gap_eV": {"r²SCAN": 4.15, "HSE06": 5.3, "PBEsol": 3.59}, "gap_under_pressure_meV_per_GPa": {"r²SCAN": 0.8, "HSE06": -3.6, "PBEsol": 6.0}}, "lowest_form": {"charge": 2, "net_spin_μB": 0, "structure_in_r²SCAN": {"point_group_within_0.1_Å": "1", "in_words": "One Ca lies between the sites, with 5 O at 2.09 to 2.29 Å, 2 O at 2.58 to 2.62 Å, 1 Zr at 2.59 Å and 3 Zr at 2.85 to 2.96 Å. The host's other largest moves are Zr by 0.38 Å.", "nearest_atoms_Å": ["Ca 0.00 0.00 0.00", "O 1.21 -1.62 -0.56", "O 0.69 1.21 -1.56", "O -1.80 -1.09 0.57", "O 0.08 1.93 1.18", "O 0.60 -0.65 2.11", "O -1.22 -1.08 -2.00", "Zr -1.29 0.48 2.19", "O -2.17 1.44 0.28", "Zr 2.52 -0.01 -1.32", "Zr -0.68 2.75 -0.77", "Zr -0.66 -2.78 -0.79"]}, "Bader_charges_and_volumes_in_r²SCAN": "Ca +1.42 e and 9.6 Å³; the perfect host's O -1.34 e and 12.7 Å³; the perfect host's Zr +2.69 e and 10.0 Å³", "elastic_dipole_eV": {"r²SCAN": [12.0, 22.5, 18.3, -0.5, -5.3, -2.6], "HSE06": [13.5, 22.9, 21.3, -0.2, -5.6, -2.6], "PBEsol": [10.5, 21.7, 16.1, -0.7, -4.9, -2.6]}, "relaxation_volume_Å3": {"r²SCAN": 15.7, "HSE06": 15.4, "PBEsol": 14.6}, "relaxation_volume_with_the_Fermi_level_at_the_conduction_band_Å3": {"r²SCAN": 16.0, "HSE06": 14.2, "PBEsol": 16.5}}, "saddle": {"charge": 2, "net_spin_μB": 0, "structure_in_r²SCAN": {"point_group_within_0.1_Å": "1", "in_words": "One Ca lies between the sites, with 3 O at 2.06 to 2.13 Å, 1 O at 2.48 Å and 2 Zr at 2.74 to 2.79 Å. One Zr lies between the sites, with 6 O at 1.99 to 2.24 Å and 1 Ca at 2.79 Å. A site of Zr, which in the perfect crystal has 7 neighbours at a mean 2.16 Å, is empty, with 2 O at 1.98 to 2.10 Å, 3 O at 2.33 to 2.37 Å and 2 O at 2.56 to 2.63 Å from its middle. The host's other largest moves are O by 0.55 Å, O by 0.44 Å, O by 0.39 Å and Zr by 0.39 Å.", "nearest_atoms_Å": ["Zr 0.56 -0.72 -1.20", "Ca -0.20 0.99 0.87", "O 1.36 -1.22 0.55", "O -1.03 -1.94 -1.17", "O 1.74 -2.16 -2.00", "O 1.14 1.20 -0.67", "O 0.33 0.36 2.79", "O -1.22 0.63 -1.36", "O -2.23 1.02 1.52", "O 1.26 0.27 -2.95", "O -1.55 -1.88 1.58", "Zr -0.95 2.00 3.31"]}, "Bader_charges_and_volumes_in_r²SCAN": "Ca +1.49 e and 11.1 Å³; Zr +2.52 e and 9.8 Å³", "elastic_dipole_eV": {"r²SCAN": [17.3, 28.3, 28.1, 3.5, -4.4, 0.4], "HSE06": [21.0, 30.1, 34.2, 4.6, -5.4, -0.3], "PBEsol": [15.1, 26.9, 25.5, 2.9, -3.7, 0.6]}, "relaxation_volume_Å3": {"r²SCAN": 22.5, "HSE06": 23.2, "PBEsol": 20.9}, "relaxation_volume_with_the_Fermi_level_at_the_conduction_band_Å3": {"r²SCAN": 22.8, "HSE06": 22.1, "PBEsol": 22.9}}, "hop": {"largest_moves_between_its_ends": "Ca by (-0.9, -2.2, -0.2) Å", "barrier_eV": {"r²SCAN": 2.15, "HSE06": 2.12, "PBEsol": 2.02}, "migration_dipole_eV": {"r²SCAN": [5.2, 5.9, 9.8, 3.5, 1.0, 0.4], "HSE06": [7.4, 7.3, 12.8, 4.6, 0.2, -0.3], "PBEsol": [4.6, 5.3, 9.4, 2.9, 1.2, 0.6]}, "migration_volume_Å3": {"r²SCAN": 6.8, "HSE06": 7.8, "PBEsol": 6.4}, "slopes_of_the_barrier": {"meV_per_%_of_biaxial_strain": {"(0 0 1)": {"r²SCAN": -9, "HSE06": -25, "PBEsol": -3}}, "meV_per_%_of_strain_under_uniaxial_stress": {"[1 0 0]": {"r²SCAN": -17, "HSE06": -27, "PBEsol": -10}}}, "classical_rates_with_an_assumed_prefactor_of_1e13_per_s": {"at_400_°C": {"log10_of_hops_per_s": {"r²SCAN": -3.1, "HSE06": -2.9, "PBEsol": -2.1}, "factor_at_1_GPa_of_pressure": {"r²SCAN": 0.48, "HSE06": 0.43, "PBEsol": 0.5}, "range_of_the_methods_in_decades": 1.0}}}, "agreement_of_the_methods": "Each of the defect's volumes and slopes has 3 methods. Of the 7 that aren't close to zero, they agree on every sign, and their range is a median 14% of the largest size.", "series_in_r²SCAN": {"hydrostatic_pressure": {"volume_change_%": [-1.5, 0.0, 1.5], "pressure_GPa": [2.44, 0.0, -2.84], "lowest_form": {"mean_distance_from_Ca_to_its_5_nearest_O_Å": [2.174, 2.184, 2.195]}, "saddle": {"mean_distance_from_Ca_to_its_3_nearest_O_Å": [2.094, 2.094, 2.097]}, "barrier_eV": [2.234, 2.15, 2.008]}, "biaxial_strain_on_(0 0 1)": {"strain_%": [-2.0, -1.0, 0.0, 1.0, 2.0], "stress_GPa": [-7.99, -4.03, 0.0, 3.92, 7.67], "volume_change_per_unit_strain": 0.99, "lowest_form": {"mean_distance_from_Ca_to_its_5_nearest_O_Å": [2.179, 2.18, 2.184, 2.189, 2.197]}, "saddle": {"mean_distance_from_Ca_to_its_3_nearest_O_Å": [2.088, 2.091, 2.094, 2.097, 2.1]}, "barrier_eV": [2.153, 2.154, 2.15, 2.133, 2.1]}, "uniaxial_stress_along_[1 0 0]": {"strain_%": [-1.0, 0.0, 1.0], "stress_GPa": [-2.08, 0.0, 2.22], "volume_change_per_unit_strain": 0.52, "lowest_form": {"mean_distance_from_Ca_to_its_5_nearest_O_Å": [2.18, 2.184, 2.187]}, "saddle": {"mean_distance_from_Ca_to_its_3_nearest_O_Å": [2.094, 2.094, 2.096]}, "barrier_eV": [2.156, 2.15, 2.124]}}, "run_times": ["r²SCAN relaxation and search for lower states of the perfect supercell, in the DFT code (144 atoms): 147 s on 8 vCPUs (AMD EPYC).", "r²SCAN relaxation and search for lower states, in the DFT code (145 atoms): 233 s on 8 vCPUs (AMD EPYC).", "r²SCAN relaxations and searches for lower states under strain of the perfect supercell, in the DFT code, 3 runs (144 atoms): 333 to 593 s each on 8 vCPUs (AMD EPYC).", "r²SCAN relaxations and searches for lower states under strain, in the DFT code (145 atoms): 1,616 s on 8 vCPUs (AMD EPYC).", "r²SCAN saddle search and search for lower states, in the DFT code (145 atoms): 2,139 s on 8 vCPUs (Intel Xeon).", "r²SCAN saddle searches and searches for lower states under strain, in the DFT code (145 atoms): 2,151 s on 8 vCPUs (AMD EPYC).", "HSE06 relaxation and search for lower states of the perfect supercell, in the DFT code (144 atoms): 37 s on one H200.", "HSE06 relaxation and search for lower states, in the DFT code (145 atoms): 32 s on one H100.", "HSE06 saddle search and search for lower states, in the DFT code (145 atoms): 35 s on one H100.", "PBEsol relaxation and search for lower states of the perfect supercell, in the DFT code (144 atoms): 89 s on 8 vCPUs (AMD EPYC).", "PBEsol relaxation and search for lower states, in the DFT code (145 atoms): 81 s on 8 vCPUs (AMD EPYC).", "PBEsol saddle search and search for lower states, in the DFT code (145 atoms): 87 s on 8 vCPUs (AMD EPYC)."]}